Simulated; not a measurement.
{"fragment": "Rh", "formula": "Rh", "face": "RhAl(110)", "about": "Part of a network of reactions for the thermal atomic layer deposition of RhAl on itself. The slab was cut from the crystal at rev-vdW-DF2's lattice (a = 2.990 Å), and is 6.4 Å thick, with its lowest 50% of atoms held and Al and Rh outermost. In rev-vdW-DF2 it had the lowest surface energy of 8 endings of 5 low-index faces that aren't polar, each in its smallest cell, at chemical potentials midway between those of the film's equilibria with its two neighbouring solids. In rev-vdW-DF2's tests of this slab with Cl, CO and an adatom, a finer k-mesh than the energies' moved an energy of adsorption by up to 0.04 eV (2.3%), a wider cell (where the site was the same) by 0.009 eV (0.5%), and more held layers by 0.06 eV (3.7%), where the percentages are of those energies' mean size.", "method": "Plane-wave PAW DFT. rev-vdW-DF2 made the structures and vibrations, from starts that learned potentials proposed, and r²SCAN+rVV10, optB88-vdW and RPBE are single points on those structures. optB88-vdW is close kin to rev-vdW-DF2, so their agreement shows little, and RPBE has no dispersion, so it binds large fragments too weakly. A star marks what is adsorbed. Each fragment is alone in its cell on a clean face, where a film that grows is crowded and rough. Energies are electronic, with no zero-point energy unless they say so. The slab is Al32Rh32, with its lowest 32 atoms held, in a cell of 1.01 nm² by 22.5 Å, with a dipole correction. Its k-mesh is 2×2 shifted for structures and 3×3 for energies, which are extrapolated from a Gaussian smearing of 0.2 eV. Each energy had a search for lower electronic states. rev-vdW-DF2's also tested for a magnet, and the other methods have spin only where it found one. Free molecules and solids were relaxed in rev-vdW-DF2 too, in cells and meshes of their own, and each method has one cutoff for them and the slab. Atoms count as bonded within 1.22 times the sum of their covalent radii plus 0.1 Å, and hollows of different stacking aren't told apart. Wavenumbers are with the slab held still, so by the reduced mass the stretch of a bond to one of its atoms is too low, by up to about half where that atom is much the lighter.", "search": "The learned potential PET-MAD relaxed 32 starts, which were made by docking it at random sites. Another learned potential relaxed 48 more starts. DFT relaxed 2 of the proposed structures.", "known_errors": ["Against 9 binding energies of H, O and small molecules on Ru, Rh and Ir, derived from measurements, the mean absolute error was 0.33 eV (29% of the mean size) in rev-vdW-DF2, 0.49 (43%) in r²SCAN+rVV10, 0.33 (29%) in optB88-vdW and 0.29 (25%) in RPBE. In rev-vdW-DF2, all of them were too strong. RPBE's error is mostly that of NH₃ and two alkanes, which it binds too weakly or not at all. In rev-vdW-DF2, 7 differences between them of over 0.2 eV (0.61 on average) were 25% off, and 100% had the right sign. So rev-vdW-DF2 missed our pass mark (0.2 eV and 25%, with differences under 50% off and 85% right in sign). Trends between faces are barely tested. No measured case had a halogen, a precursor or a large ligand, or was on Mo or a compound.", "A random 75 early fragments were searched again, about three times as hard and from another seed. In rev-vdW-DF2 that found a state over 0.1 eV lower (3% of a mean formation energy) in 6 of them, by at most 0.8 eV. The larger ones among them had had about 50 to 65 starts on PET-MAD, where later ones have 112."], "formation_energy_eV": {"reaction": "Rh(solid) → Rh*", "rev-vdW-DF2": 1.03, "r²SCAN+rVV10": 1.07, "optB88-vdW": 0.93, "RPBE": 0.76, "range": "0.31 eV, 33% of their mean size (0.14 eV without RPBE)", "signs": "agree"}, "in_rev-vdW-DF2": {"bonded": "Rh to 2 Al and 2 Rh", "bonds_to_the_slab_Å": {"Rh1–Al(s)": [2.32, 2.32], "Rh1–Rh(s)": [2.76, 2.76]}, "bader_charge_e": -1.0, "work_function_eV": {"clean": 5.05, "with_it": 4.81}, "d_band_centre_of_the_bonded_atoms_when_clean_eV": -1.61, "largest_move_of_a_slab_atom_Å": 0.14, "wavenumbers_cm-1": "72 141 183", "poses_and_their_eV_above_it_on_the_structures_mesh": [["Rh to 2 Al and 2 Rh", 0.0], ["Rh to 1 Al and 2 Rh", 0.69]], "structure_Å": "Rh1 0.00 0.00 1.61; Al(s) 0.94 1.33 -0.05; Al(s) -0.94 -1.33 -0.05; Rh(s) -1.74 1.23 -0.15; Rh(s) 1.74 -1.23 -0.15"}, "run_times": ["a search for a fragment's poses with the learned potential PET-MAD (65 atoms): 32 s on 16 vCPUs (Intel Xeon).", "relaxations with a learned potential, and not DFT (65 atoms): 4 s on one shared H100.", "rev-vdW-DF2 relaxation of a slab, 3 runs (64 to 65 atoms): 21 to 113 s each on 16 vCPUs (AMD EPYC).", "rev-vdW-DF2 single point on a slab, with a search for lower electronic states, 3 runs (64 to 65 atoms): 12 to 139 s each on 16 vCPUs (AMD EPYC).", "r²SCAN+rVV10 single point on a slab, with a search for lower electronic states, 2 runs (64 to 65 atoms): 55 to 174 s each on 16 vCPUs (AMD EPYC, Intel Xeon).", "optB88-vdW single point on a slab, with a search for lower electronic states, 2 runs (64 to 65 atoms): 19 to 80 s each on 16 vCPUs (AMD EPYC, Intel Xeon).", "RPBE single point on a slab, with a search for lower electronic states, 2 runs (64 to 65 atoms): 16 to 39 s each on 16 vCPUs (AMD EPYC, Intel Xeon).", "rev-vdW-DF2 force constants of an adsorbate by finite differences in the DFT code (65 atoms): 125 s on 16 vCPUs (Intel Xeon)."]}